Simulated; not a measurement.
{"formula": "DyIrIn", "space_group": "P-62m", "property": "optical response and colour of a metal", "method": {"name": "r²SCAN", "program": "our DFT code", "known_error": "In our tests on 21 metals, its reflectance near 633 nm missed the measured one by 4 percentage points in the median, but by 19 to 28 in copper, TiN and AuAl₂, and in an earlier test by 38 in VN."}, "notes": ["The spectrum is that of independent particles, without local fields or spin–orbit coupling. The free electrons' damping isn't calculated, but taken as 0.1 eV. The transitions between bands are smeared by 0.1 eV, and their lifetimes, which would smooth peaks and dips, are left out.", "A reflectance is a flat surface's at normal incidence, and the colour is that of its mirror reflection in daylight. They and ε are means over polarisations. The film is free-standing and has that mean ε, and the sunlight is AM1.5G. The sphere is far smaller than the wavelength, and a value for a range is a mean over photon energy. The dip is the lowest clear local minimum from 390 to 750 nm, and its place is only rough.", "The 4f electrons of Dy are held in the core, so every transition from or to them is missing.", "The lowest plasmon is taken as the first energy at which ε₁ rises through zero with an ε₂ under 2, or under 5 if that zero is sharp. The strongest peak of energy loss can lie far higher. Over 8 eV ε₁ often grazes zero, so the plasmon can be many eV wide, and another zero could have counted. Its energy hasn't been tested against measurement.", "The remaining notes are on the crystal's structure and ground state.", "Dy is calculated as trivalent, with its 4f electrons held in the core, so their moment and levels are left out. Its PAW file is pslibrary's, regenerated with an added f projector that was set by agreement with VASP.", "The ground state's values with spin–orbit coupling are our DFT code's without it, plus the changes that VASP finds in r²SCAN, since our DFT code can't add it with our PAW files that hold 4f electrons in the core."], "structure": {"cell": {"a": 7.446, "c": 3.95}, "sites": [["Dy", "3f", 0.4064, 0, 0], ["Ir", "1a", 0, 0, 0], ["Ir", "2d", "1/3", "2/3", 0.5], ["In", "3g", 0.7441, 0, 0.5]], "relaxed_in": "r²SCAN", "starting_structure": "a calculated one from the Materials Project"}, "values": {"unscreened_plasma_energy_of_free_electrons_eV": 3.27, "least_unscreened_plasma_energy_over_polarisations_eV": 2.66, "polarisation_of_plasmon_and_onset": "along c", "lowest_plasmon_eV": 13.93, "interband_onset_eV": null, "reflectance_percent": {"450 nm": 50, "550 nm": 45, "633 nm": 50, "650 nm": 53}, "permittivity_at_633_nm": {"ε1": -1.5, "ε2": 14}, "dip_in_reflectance": {"wavelength_nm": 540, "reflectance_percent": 45}, "interband_ε2": {"0.5 eV": 71, "0.75 eV": 69, "1 eV": 37, "1.25 eV": 27, "1.5 eV": 25, "2 eV": 14, "3 eV": 17, "5 eV": 8.3}, "plasmonic_quality_−ε1/ε2_at_633_nm": 0.11, "colour_CIELAB": {"L*": 74, "a*": 4, "b*": -4, "C*": 6}, "sunlight_absorbed_by_an_opaque_piece_percent": 42, "daylight_through_a_10_nm_film_percent": 30, "width_of_hyperbolic_range_eV": 0.0, "absorption_of_a_small_sphere_in_water_um2_per_um3": {"400 to 700 nm": 15, "700 to 1350 nm": 5.5}, "mean_interband_ε2_from_800_to_2500_nm": 44}, "ground_state": {"method": "r²SCAN", "program": "our DFT code", "energy_above_hull_meV_per_atom": 0, "magnetic_order_without_4f_moments": "none"}, "notes_on_the_results": {"notes": ["The free electrons' plasma energy is 3.27 eV (2.7 across c and 4.2 along c). The plasmon is given for light polarised along c, where the crystal conducts best. That polarisation's ε₁ first rises through zero at 1.21 eV, but with an ε₂ of 19 that is too damped to count as a plasmon. The lowest zero that is sharp, or has little loss, is the plasmon at 13.93 eV.", "Up to 8 eV, the mean ε₂ of the transitions between bands has local peaks of 18 at 2.8 eV and 10 at 4.6 eV. For light polarised along c, the ε₂ of the transitions between bands is already over 1 at 0.3 eV, the lowest energy that is looked at, so no onset is given. A clear window, in which it stays under 1 just above the plasmon, is looked for only where the plasmon lies under 5 eV.", "Between 0.5 and 5 eV, a small sphere of it in water absorbs with its most prominent peak at 4.24 eV, where its cross-section for each volume is 49 μm² per μm³ and ε is −0.33 + 7.8i for the polarisation that absorbs most. By 5 eV that cross-section has risen further, to 61. The sphere's plasmon needs ε₁ near −3.5 and a small ε₂.", "From 0.36 eV to 0.71 eV, ε₁ is negative for one polarisation and positive for another, and that is the widest of several such stretches. But to count as hyperbolic it has to be larger in size than ε₂ in both, and no such range is 0.05 eV wide. Within that stretch it comes nearest at 0.53 eV, where ε is 8.5 + 88i across c and −34 + 54i along c."]}, "run_times": {"this_property": ["Our DFT code, r²SCAN single point with independent-particle optics (9 atoms, 396 k-points, 85 empty bands): 13 min on 4 vCPUs (AMD EPYC)."]}}